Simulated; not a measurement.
{"formula": "LuCo3B2", "space_group": "P6/mmm", "property": "sound speeds, the Debye temperature, and rough estimates of the thermal conductivity", "method": {"name": "Christoffel's equation for sound, starting from the crystal as relaxed in vdW-DF3-opt2", "program": "VASP 6.6.1", "run_in": "vdW-DF3-opt2", "by_quantity": ["Debye temperature, longitudinal speed of sound, transverse speed of sound: vdW-DF3-opt2, from the elastic constants"], "in_general": "The elastic constants, from strained cells in the ground state's own method, give the speeds and the Debye temperature. Cahill's model gives the conductivity of a glass, and Slack's formula a rough one for the crystal, with no scattering calculated and the anharmonicity guessed from Poisson's ratio. In our test on 51 measured crystals, with r²SCAN's elastic constants, Slack's was typically off by a factor of 2.6, either way. The ground state's own program gives the stresses. Our own scripts fit the elastic constants to them, and apply the published formulas."}, "structure": {"cell": {"a": 4.908, "c": 3.007}, "sites": [["Lu", "1a", 0, 0, 0], ["Co", "3g", 0.5, 0, 0.5], ["B", "2c", "1/3", "2/3", 0]], "relaxed_in": "vdW-DF3-opt2", "starting_structure": "a measured one from the Crystallography Open Database"}, "values": {"longitudinal_sound_speed_of_a_polycrystal_in_km/s": 6.39, "shear_sound_speed_of_a_polycrystal_in_km/s": 3.68, "Debye_mean_of_the_sound_speeds_in_km/s": 4.08, "highest_sound_speed_in_any_direction_in_km/s": 6.51, "lowest_sound_speed_in_any_direction_in_km/s": 3.3, "acoustic_impedance_of_a_polycrystal_in_MRayl": 63.2, "Debye_temperature_from_the_elastic_constants_in_K": 556, "least_lattice_thermal_conductivity_at_300_K_by_Cahill's_model_in_W/(m_K)": 1.31, "lattice_thermal_conductivity_at_300_K_by_Slack's_formula_in_W/(m_K)": null}, "notes_on_the_results": {"notes": ["Sound, from the elastic constants by VASP's vdW-DF3-opt2: in a polycrystal 6.39 km/s lengthwise and 3.68 in shear, from a bulk modulus of 225 GPa, a shear modulus of 134 GPa and a density of 9.88 g/cm³. Its acoustic impedance is 63.2 MRayl.", "The three waves' speeds in km/s are 6.45, 3.92 and 3.78 along a; 5.92, 3.78 and 3.78 along c. Over all directions they range from 3.30 to 6.51.", "Debye temperature: 556 K, from a mean speed of 4.08 km/s, which is over the single crystal's directions and weights the slowest waves most.", "Cahill's model gives 1.31 W/(m K) at 300 K for the conductivity that its lattice would have as a glass, which is roughly the least that it could have.", "In vdW-DF3-opt2 it is a metal, whose electrons carry and scatter heat, so Slack's estimate is left out."]}, "run_times": {"this_calculation": ["The learned potential PET-OMat, finite-difference Hessian to precondition DFT's relaxation, 4 runs (6 atoms): 1 to 9 s each on 4 vCPUs (Intel Xeon), summing to 19 s.", "VASP, vdW-DF3-opt2 relaxation in a fixed cell for the elastic constants, 4 runs (6 atoms, 4,312 k-points): from 2.1 min (1 step) to 16 min (2 steps) on 16 vCPUs, summing to 35 min.", "Together these used 9.5 vCPU-hours."]}}